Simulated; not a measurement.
{"fragment": "Ru(CH2CHCH)", "formula": "RuC3H4", "face": "Ru(0001)", "about": "Part of a network of reactions for the thermal atomic layer deposition of Ru on itself. The slab was cut from the crystal at rev-vdW-DF2's lattice (a = 2.711, c = 4.276 Å), and is 6.4 Å thick, with its lowest 50% of atoms held. In rev-vdW-DF2's tests of this slab with Cl, CO and an adatom, a finer k-mesh than the energies' moved an energy of adsorption by up to 0.01 eV (0.5%), a wider cell (where the site was the same) by 0.01 eV (0.6%), and more held layers by 0.07 eV (3.3%), where the percentages are of those energies' mean size.", "method": "Plane-wave PAW DFT. rev-vdW-DF2 made the structures and vibrations, from starts that learned potentials proposed, and r²SCAN+rVV10, optB88-vdW and RPBE are single points on those structures. optB88-vdW is close kin to rev-vdW-DF2, so their agreement shows little, and RPBE has no dispersion, so it binds large fragments too weakly. A star marks what is adsorbed. Each fragment is alone in its cell on a clean face, where a film that grows is crowded and rough. Energies are electronic, with no zero-point energy unless they say so. The slab is Ru64, with its lowest 32 atoms held, in a cell of 1.02 nm² by 25 Å, with a dipole correction. Its k-mesh is 2×2 shifted for structures and 3×3 shifted for energies, which are extrapolated from a Gaussian smearing of 0.2 eV. Each energy had a search for lower electronic states. rev-vdW-DF2's also tested for a magnet, and the other methods have spin only where it found one. Free molecules and solids were relaxed in rev-vdW-DF2 too, in cells and meshes of their own, and each method has one cutoff for them and the slab. Atoms count as bonded within 1.22 times the sum of their covalent radii plus 0.1 Å, and hollows of different stacking aren't told apart. Wavenumbers are with the slab held still, so by the reduced mass the stretch of a bond to one of its atoms is too low, by up to about half where that atom is much the lighter.", "search": "The learned potential PET-MAD relaxed 112 starts, which were made by docking it at random sites. It then tried 64 changes to the lowest. Another learned potential relaxed 144 more starts. DFT relaxed 5 of the proposed structures.", "known_errors": ["Against 9 binding energies of H, O and small molecules on Ru, Rh and Ir, derived from measurements, the mean absolute error was 0.33 eV (29% of the mean size) in rev-vdW-DF2, 0.49 (43%) in r²SCAN+rVV10, 0.33 (29%) in optB88-vdW and 0.29 (25%) in RPBE. In rev-vdW-DF2, all of them were too strong. RPBE's error is mostly that of NH₃ and two alkanes, which it binds too weakly or not at all. In rev-vdW-DF2, 7 differences between them of over 0.2 eV (0.61 on average) were 25% off, and 100% had the right sign. So rev-vdW-DF2 missed our pass mark (0.2 eV and 25%, with differences under 50% off and 85% right in sign). Trends between faces are barely tested. No measured case had a halogen, a precursor or a large ligand, or was on Mo or a compound.", "In all 26 whole reactions that were checked against tabulated enthalpies (of metal halides, carbonyls and RuO₄), all four methods put the way from the gaseous precursor to the film too far uphill, by a mean 1.6 to 1.9 eV a molecule (47% to 57% of the mean size). Their spread doesn't show this error, and how it's shared among the steps is unknown.", "A random 75 early fragments were searched again, about three times as hard and from another seed. In rev-vdW-DF2 that found a state over 0.1 eV lower (3% of a mean formation energy) in 6 of them, by at most 0.8 eV. The larger ones among them had had about 50 to 65 starts on PET-MAD, where later ones have 112."], "first_starts_that_became_something_else_on_PET-MAD": {"RuH(CH2CH)C*": 1}, "formation_energy_eV": {"reaction": "Ru(solid) + 3 CH4(g) → Ru(CH2CHCH)* + 4 H2(g)", "rev-vdW-DF2": 3.4, "r²SCAN+rVV10": 3.58, "optB88-vdW": 3.45, "RPBE": 4.48, "range": "1.08 eV, 29% of their mean size (0.18 eV without RPBE)", "signs": "agree"}, "in_rev-vdW-DF2": {"bonded": "Ru to 4 Ru; C to 3 Ru; H to 1 Ru; C to 1 Ru", "bonds_to_the_slab_Å": {"Ru1–Ru(s)": [2.32, 2.36, 2.73, 3.1], "C2–Ru(s)": [2.02, 2.18, 2.21], "H3–Ru(s)": [1.89], "C4–Ru(s)": [2.28]}, "own_bonds_Å": {"C2–H3": 1.19, "C2–C4": 1.43, "C4–H5": 1.1, "Ru1–C6": 2.07, "C4–C6": 1.46, "C6–H7": 1.1, "C6–H8": 1.11}, "bader_charge_e": -0.41, "bader_charges_e": {"Ru1": 0.16, "C2": -0.41, "H3": -0.0, "C4": -0.07, "H5": 0.05, "C6": -0.19, "H7": 0.03, "H8": 0.03}, "work_function_eV": {"clean": 5.3, "with_it": 4.57}, "d_band_centre_of_the_bonded_atoms_when_clean_eV": -1.46, "largest_move_of_a_slab_atom_Å": 0.17, "wavenumbers_cm-1": "88 112 156 201 228 286 338 403 479 570 607 739 777 934 964 1067 1165 1280 1329 1371 2096 2891 2984 3018", "poses_and_their_eV_above_it_on_the_structures_mesh": [["Ru to 3 Ru; C to 1 Ru (×3)", -0.02], ["Ru to 4 Ru; C to 3 Ru; H to 1 Ru; C to 1 Ru", 0.0], ["Ru to 3 Ru; C to 1 Ru (×2); C to 2 Ru; H to 1 Ru", 0.0], ["Ru to 4 Ru; C to 3 Ru; H to 1 Ru; C to 1 Ru", 0.09], ["Ru to 3 Ru; C to 3 Ru; H to 1 Ru", 0.22]], "structure_Å": "Ru1 0.00 0.00 1.83; C2 -2.02 -2.78 1.48; H3 -1.05 -3.38 1.83; C4 -2.23 -1.65 2.34; H5 -3.26 -1.35 2.55; C6 -1.17 -1.07 3.16; H7 -1.52 -0.38 3.95; H8 -0.41 -1.79 3.53; Ru(s) -1.89 -1.05 0.16; Ru(s) 0.98 -1.14 0.06; Ru(s) -0.54 1.44 0.03; Ru(s) 2.18 1.29 0.04; Ru(s) -3.28 -3.44 0.06; Ru(s) -0.49 -3.44 0.03"}, "run_times": ["a search for a fragment's poses with the learned potential PET-MAD (72 atoms): 477 s on 16 vCPUs (AMD EPYC).", "relaxations with a learned potential, and not DFT (72 atoms): 28 s on one shared H100.", "rev-vdW-DF2 relaxation of a slab, 6 runs (64 to 72 atoms): 29 to 732 s each on 16 vCPUs (AMD EPYC, Intel Xeon).", "rev-vdW-DF2 single point on a slab, with a search for lower electronic states, 4 runs (64 to 72 atoms): 18 to 414 s each on 16 vCPUs (AMD EPYC, Intel Xeon).", "r²SCAN+rVV10 single point on a slab, with a search for lower electronic states, 2 runs (64 to 72 atoms): 115 to 317 s each on 16 vCPUs (AMD EPYC, Intel Xeon).", "optB88-vdW single point on a slab, with a search for lower electronic states, 2 runs (64 to 72 atoms): 35 to 46 s each on 16 vCPUs (AMD EPYC).", "RPBE single point on a slab, with a search for lower electronic states, 2 runs (64 to 72 atoms): 31 to 41 s each on 16 vCPUs (AMD EPYC).", "rev-vdW-DF2 force constants of an adsorbate by finite differences in the DFT code, 2 runs (72 atoms): 304 to 1,126 s each on 16 vCPUs (AMD EPYC, Intel Xeon)."]}